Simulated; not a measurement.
{"formula": "Ba3AuIn3", "space_group": "C2/m", "property": "electric field gradients and quadrupole couplings", "method": {"name": "r²SCAN", "program": "dft", "known_error": "These runs use's own PAW data, which differ from the ground state's."}, "notes": ["The gradients are for atoms at rest. Vzz is the tensor's principal value of largest size. A coupling is the size of eQVzz/h, for the isotope's tabulated quadrupole moment Q (Stone, IAEA, INDC(NDS)-0833, 2021). A site's number counts its element's sites in the structure's order.", "Spin–orbit coupling is left out, which can move the gradients at and beside Au and In. In our tests it moved some heavy elements' by next to nothing, and Bi's in Bi₂Se₃ by over half."], "caution": "Some of these results are doubtful; see the notes after them.", "values": {"sites": {"Ba1": {"Vzz_1e21_V_per_m2": 6.94, "asymmetry": 0.13, "isotope": "137Ba", "quadrupole_coupling_size_MHz": 39.6, "highest_NQR_line_MHz": 19.9}, "Ba2": {"Vzz_1e21_V_per_m2": 4.5, "asymmetry": 0.08, "isotope": "137Ba", "quadrupole_coupling_size_MHz": 25.7, "highest_NQR_line_MHz": 12.9}, "Ba3": {"Vzz_1e21_V_per_m2": -5.41, "asymmetry": 0.89, "isotope": "137Ba", "quadrupole_coupling_size_MHz": 30.9, "highest_NQR_line_MHz": 17.3}, "Au": {"Vzz_1e21_V_per_m2": -25.5, "asymmetry": 0.46, "Vzz_axis": "at 53° to its shortest bond (to In)", "isotope": "197Au", "quadrupole_coupling_size_MHz": 338, "highest_NQR_line_MHz": 175}, "In1": {"Vzz_1e21_V_per_m2": -7.73, "asymmetry": 0.74, "isotope": "115In", "quadrupole_coupling_size_MHz": 144, "highest_NQR_line_MHz": 23.0}, "In2": {"Vzz_1e21_V_per_m2": 12.7, "asymmetry": 0.55, "isotope": "115In", "quadrupole_coupling_size_MHz": 237, "highest_NQR_line_MHz": 38.5}, "In3": {"Vzz_1e21_V_per_m2": 13.0, "asymmetry": 0.3, "isotope": "115In", "quadrupole_coupling_size_MHz": 243, "highest_NQR_line_MHz": 40.2}}}, "structure": {"cell": {"a": 13.367, "b": 4.44, "c": 17.666, "beta": 105.76}, "sites": [["Ba", "4i", 0.0057, 0, 0.3896], ["Ba", "4i", 0.1204, 0, 0.9228], ["Ba", "4i", 0.2314, 0, 0.2393], ["Au", "4i", 0.3114, 0, 0.6259], ["In", "4i", 0.3072, 0, 0.4594], ["In", "4i", 0.4046, 0, 0.9219], ["In", "4i", 0.4837, 0, 0.7696]], "relaxed_in": "r²SCAN", "starting_structure": "a calculated one from the Alexandria database"}, "ground_state": {"method": "r²SCAN", "program": "dft", "energy_above_hull_meV_per_atom": 74, "magnetic_order": "none"}, "notes_on_the_results": {"notes": ["By Löwdin's projections in the DFT code, Au's d orbitals hold 9.65 electrons, and dxy + dx²−y² − (dxz + dyz)/2 − dz² is +0.02, with z along the axis of Vzz. These counts move charge from anions to cations, so they compare only between sites with like neighbours, and to about 0.03 electron. A positive imbalance makes Vzz more positive, but uneven p orbitals, which aren't counted, often outweigh it.", "The gradient at Au is less sure than the known error says. Those of linear gold(I) were 11 to 38% too small, and those of square-planar gold(III) up to 1.9 mm/s off, most of all where the measured one is near zero.", "At Ba1, Ba2, Ba3, In1, In2 and In3, a coarser mesh of k-points may change the gradient by up to a quarter, or by 0.04 × 10²¹ V/m² where it is small.", "Where the asymmetry is near 1, Vzz's sign and axis say little."]}, "run_times": {"this_property": ["r²SCAN single point with electric field gradients (14 atoms, 441 k-points): 36 s on 16 vCPUs (Intel Xeon).", "r²SCAN single point with electric field gradients on a coarser k-mesh as a check (14 atoms, 216 k-points): 1.9 min on 4 vCPUs (Intel Xeon).", "r²SCAN single point (14 atoms, 216 k-points): 33 s on 16 vCPUs (AMD EPYC).", "Together these used 26 vCPU-minutes."]}}